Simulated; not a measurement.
{"formula": "Sc2CuIn", "space_group": "Fm-3m", "property": "orbital make-up of the electronic states", "method": {"name": "r²SCAN, with Löwdin's projections of the states", "program": "our DFT code", "known_error": "In our tests on 61 crystals, our DFT code and VASP agreed within 0.05 eV on a centre and 1 point on a share nine times in ten, but another choice of orbitals often changes a share by 10 to 60% of itself, and typically moves a centre by 0.1 eV, or by 0.3 for an early metal's d and 0.7 for a metal's p."}, "notes": ["Our DFT code projects the states on free atoms' orbitals, made orthogonal by Löwdin's method, and our own script averages over energy, so counts and shares are approximate.", "A shell's centre is the mean energy of the middle 80% of its filled states, over all its element's atoms, and its marks are the means around their 10% and 90% points. Its count includes its share of the bonds, so a formally empty shell has one too.", "Energies are from the Fermi level, and states are counted down to −12 eV, or −17 for Sc 3d, In 5s and In 5p. A shell may have gaps between its marks, so its centre is a mean and needn't be a level. Weight in a distant band can pull a mark far out, and the centre too.", "Densities of states are of both spins, and are converged to about 5%, except beside narrow peaks and in dips. Those at the Fermi level are averaged over about 0.1 eV, so beside a steep edge they take in its tail.", "The rest of the states lies in shells that aren't named, such as most elements' outer s, or in no orbital, as between the atoms. Most metals' empty p shells aren't projected on, so their neighbours' counts and shares take in part of that weight.", "The d shell of Sc is wide enough to take in part of the neighbours' states, so its weight in the filled states and at the Fermi level can be too high.", "These states are calculated without spin–orbit coupling, which would split In 5p."], "caution": "The crystal's structure or ground state is in some doubt; see the notes after the results.", "structure": {"cell": {"a": 6.83}, "sites": [["Sc", "8c", 0.25, 0.25, 0.25], ["Cu", "4a", 0, 0, 0], ["In", "4b", 0.5, 0.5, 0.5]], "relaxed_in": "r²SCAN", "starting_structure": "a calculated one from the Alexandria database"}, "values": {"filled_shells": {"Sc 3d": {"electrons_per_atom": 1.8, "centre_eV": -1.77, "lower_mark_eV": -4.5, "upper_mark_eV": -0.3}, "Cu 3d": {"electrons_per_atom": 9.7, "centre_eV": -3.01, "lower_mark_eV": -3.3, "upper_mark_eV": -2.4}, "In 5s": {"electrons_per_atom": 1.3, "centre_eV": -6.16, "lower_mark_eV": -7.4, "upper_mark_eV": -3.2}, "In 5p": {"electrons_per_atom": 3.0, "centre_eV": -2.23, "lower_mark_eV": -4.4, "upper_mark_eV": -0.6}}, "states_at_the_fermi_level_per_eV_per_atom": 0.59, "mean_states_per_eV_per_atom_in_ranges_from_the_fermi_level": {"−1.5 to 0 eV": 0.62, "−0.3 to 0 eV": 0.47, "0 to 0.3 eV": 0.99, "0 to 1.5 eV": 0.99}, "shares_at_the_fermi_level_percent": {"Sc 3d": 79, "In 5p": 5, "Cu 3d": 5, "the rest": 12}, "states_at_the_fermi_level_per_eV_per_atom_of_its_element": {"Sc 3d": 0.93, "Cu 3d": 0.11, "In 5s": 0.006, "In 5p": 0.11}}, "ground_state": {"method": "r²SCAN", "program": "our DFT code", "energy_above_hull_meV_per_atom": 72, "magnetic_order": "none"}, "notes_on_the_results": {"notes": ["Within 1.5 eV of the Fermi level the density of states, per eV and atom and averaged over about 0.1 eV, is highest (1.58) at the upper end of that range. Within 1.5 eV of the Fermi level it is lowest (0.29) at +0.60 eV.", "The remaining notes are on the crystal's structure and ground state.", "Another structure of this formula, one from Alexandria in space group P4/mmm, lies 44 meV per atom below the crystal."]}, "run_times": {"this_property": ["Our DFT code, r²SCAN single point with density of states (4 atoms, 9×9×9 k-mesh, 17×17×17 k-mesh for the density of states): 17 s on 4 vCPUs (Intel Xeon)."]}}